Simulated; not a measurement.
{"reaction": "[Sc(H₂O)₇]³⁺ + C₂H₆O₇P₂²⁻ ⇌ [Sc(C₂H₆O₇P₂)(H₂O)₅]⁺ + 2 H₂O", "what": "Binding of C₂H₆O₇P₂²⁻, to give Sc(III) with 1 × 1-hydroxyethane-1,1-diphosphonate, at a net charge of +1", "ligand": {"name": "1-hydroxyethane-1,1-diphosphonate", "as_a_neutral_molecule": "C₂H₈O₇P₂", "SMILES_without_its_movable_protons,_and_with_its_donors_numbered": "[O-:1]P([O-:2])(=[O:3])C(C)([O-:7])P([O-:4])([O-:5])=[O:6]"}, "about": "An equilibrium in water at 25 °C and infinite dilution, of the sort that decides what wet etches, cleans and polishes dissolve and keep in solution. A complex here has one central atom, and is given in its lowest form found, with whatever number of bound waters that has. Ions and ligands are crossed to fill series, so many of these species would really precipitate, polymerise or react further, or form too slowly to be seen, and none of that is considered.", "series": ["Binding of C₂H₆O₇P₂²⁻, to give M(III) with 1 × 1-hydroxyethane-1,1-diphosphonate, at a net charge of +1", "Binding of L, with a charge of −2, to give Sc(III) with 1 × L, at a net charge of +1", "Binding of C₂H₆O₇P₂²⁻, to give Sc(III) with n × 1-hydroxyethane-1,1-diphosphonate, at a net charge of +3 − 2n"], "method": {"solvent": "There are two models of the water, both inside a continuum. The fuller one gives each solute 12 explicit outer waters, beyond any that are bound to its centre. The other has no outer waters. The continuum has no hydrogen bonds, and hydrates small or highly charged ions too weakly, so without outer waters a reaction that neutralises charge is often too favourable by many powers of ten.", "structures": "The learned potential OrbMol-v2, with a cheap continuum and corrections from DFT, searched the number of bound waters, the donors, the protons' places, the shape and the conformation. The lowest forms were then relaxed in B3LYP-D4 by PySCF, in C-PCM water with SMD's radii, with def2-SVP on H to F, def2-TZVP on heavier atoms (less the main groups' f functions), and diffuse functions on N, chalcogens and halogens. They were ranked by their free energy in ωB97M-V, the main method, less 8 kJ/mol for each bound water, which is our estimate of its gain from outer waters. The lowest was given outer waters, as were any close second and any likely form with one or two more bound waters, which may last only among outer ones. The lowest of those was then taken, by that method and the potential's vibrations, or by DFT's own where those were in doubt. It's used in every method. The model with no outer waters uses the form from which that cluster was begun, which needn't be its own lowest. Except under its clusters, a species is described below as it is with no outer waters.", "outer_waters": "The learned potential searched about 250 arrangements of the outer waters on that form, and B3LYP-D4 relaxed the whole of the likeliest cluster in which the solute keeps its protons and ligands. Its vibrations are from one-sided differences of DFT's forces, less the potential's estimate of their anharmonic error. A solute X has the chemical potential of X(H₂O)₁₂, less that of (H₂O)₁₂ at a twelfth of the liquid's concentration. One minimum so stands for the liquid's many arrangements. Bound waters may come off as it relaxes, which leaves more than 12 outer ones, and those further ones are subtracted at water's own chemical potential. The solute's conformation isn't searched again among the waters, so it may keep an inner hydrogen bond that they would really open. A free ligand, or an ion with only water's ligands, usually has the mean of two or three independent searches. Any CCSD(T) value with outer waters is ωB97M-V's, plus what CCSD(T) changes in the reaction without them, in which each proton is for this counted as H₃O⁺ less H₂O. There is none if a species has another form among the waters.", "free_energies": "All methods share the terms for nuclear motion: a rigid rotor with B3LYP-D4's unscaled harmonic vibrations, from differences of its forces, with Grimme's free-rotor entropy for modes under about 100 cm⁻¹. Small imaginary wavenumbers, which waters' nearly free turns often give, count as real. The terms include the spin's multiplicity and the symmetry number, which for a complex and its clusters is that of its donors on the nearest ideal polyhedron, halved if it's chiral and its ligand isn't. A linear complex has the whole molecule's, if that is larger. Other forms, conformers and orbital degeneracy aren't counted. Solutes are at 1 mol/L, and water is the pure liquid.", "open_forms": "Where one of the free ligand's lowest forms was closed by a hydrogen bond from an acidic OH, its open conformers were searched too, and the lowest was also given outer waters, unless it lay far higher.", "energies": "Final energies are single points by PySCF, in the def2-TZVPD basis with density fitting, in SMD's continuum of water at 25 °C, with SMD18's radii for Br and I and at least 2 Å for each metal. Elements past Kr have def2's scalar-relativistic core potentials, and there is no other relativity, no spin–orbit coupling and no counterpoise correction. The second continuum is C-PCM, with 1.2 times the van der Waals radii (1.32 Å for H, and at least 2.4 Å for metals) and no surface tensions. The values in a vacuum are on the same structures. There most ions with two or more negative charges don't bind their last electrons, which only the basis holds in.", "water": "With outer waters, a water molecule's chemical potential is the step from (H₂O)₁₂ to (H₂O)₁₃, by the means of about 16 searches of each. Without them, it's that of one molecule in the continuum, at 55.34 mol/L.", "properties": "Charges, spins and Wiberg's bond orders are of ωB97M-V's orbitals in SMD, in intrinsic atomic orbitals that are built on the free atoms' Hartree–Fock orbitals. The frontier levels are that calculation's too, where the lowest empty one is often a diffuse state, and the dipole is about the centre of mass.", "tests": "Of 464 species that were searched again with twice the starts, 13 came out over 14 kJ/mol lower with outer waters, which is 2.5 powers of ten in a constant, and 13 as much higher. The largest fall was 25 kJ/mol. Of 925 searches of outer waters on ions that had several, 1 ended over 25 kJ/mol above their middle one, or the lower of two. Such a stray is left out, but wouldn't be noticed in a complex with a ligand, which nearly always has only one. In 189 reactions with no outer waters, ωB97M-V/def2-QZVPPD was 2.9 kJ/mol from the main method on average (4.2% of their free energies' mean size). In 189 reactions with no outer waters, ωB97M-V by Psi4 was 0.9 kJ/mol from the main method on average (1.3% of their free energies' mean size).", "runs": "The runs below include those on rival forms, whose warnings needn't apply to the forms that are used."}, "results": [{"model": "with 12 outer waters", "equation": "[Sc(H₂O)₇]³⁺ + C₂H₆O₇P₂²⁻ ⇌ [Sc(C₂H₆O₇P₂)(H₂O)₅]⁺ + 2 H₂O", "known_error": "Against 553 binding constants that were measured, or follow from measured constants, ωB97M-V's values with 12 outer waters were 2.5 powers of ten off on average (50% of their mean size), with a mean error of +1.8. The other methods' average misses were: PBE0-D3(BJ) 3.3, r²SCAN-D4 2.9, CCSD(T) 2.5 (on 131). Between like-charged cases that differ only in the ion or the ligand, the 2741 changes were off by 67% of their measured mean size, and 92% of the 1754 of a power of ten or more had the right sign. Within one oxidation state, the 2708 changes were off by 67% of their measured mean size, and 92% of the 1736 of a power of ten or more had the right sign. The check of ωB97M-V, whose marks were 2 powers of ten, 50% and 85%, was missed. For the 172 with a ligand that we class, like this one, as binding by two donors, the mean error was +2.3, with a standard deviation of 1.8. For the 22 with this case's charges, the mean error was +1.6, with a standard deviation of 1.7. For the 7 with this ion, the mean error was +0.7, with a standard deviation of 2.4. For the 5 with this ligand, the mean error was +2.5, with a standard deviation of 1.8.", "scatter": "Independent searches of one solute's outer waters scatter by about 6 kJ/mol, which here is a standard deviation of about 1.4 in the value.", "log₁₀ K of binding": {"ωB97M-V": 9.4, "PBE0-D3(BJ)": 11.4, "r²SCAN-D4": 9.3}, "agreement": "The 3 methods agree in sign, and span 2.1, or 22% of ωB97M-V's value. They share the structures and the model of the water, whose errors aren't in that spread."}, {"model": "with no outer waters", "equation": "[Sc(H₂O)₇]³⁺ + C₂H₆O₇P₂²⁻ ⇌ [Sc(C₂H₆O₇P₂)(H₂O)₅]⁺ + 2 H₂O", "known_error": "Against 553 binding constants that were measured, or follow from measured constants, ωB97M-V's values with no outer waters were 9.3 powers of ten off on average (185% of their mean size), with a mean error of +9.3. The other methods' average misses were: PBE0-D3(BJ) 10.0, r²SCAN-D4 10.1, LC-ωPBE-D3(BJ) 10.4, CCSD(T) 9.1 (on 188). Between like-charged cases that differ only in the ion or the ligand, the 2741 changes were off by 121% of their measured mean size, and 93% of the 1754 of a power of ten or more had the right sign. Within one oxidation state, the 2708 changes were off by 120% of their measured mean size, and 93% of the 1736 of a power of ten or more had the right sign. The check of ωB97M-V, whose marks were 2 powers of ten, 50% and 85%, was missed. For the 172 with a ligand that we class, like this one, as binding by two donors, the mean error was +9.8, with a standard deviation of 4.6. For the 22 with this case's charges, the mean error was +14.4, with a standard deviation of 6.3. For the 7 with this ion, the mean error was +13.3, with a standard deviation of 3.9. For the 5 with this ligand, the mean error was +17.5, with a standard deviation of 4.3.", "log₁₀ K of binding": {"ωB97M-V": 21.7, "PBE0-D3(BJ)": 23.3, "r²SCAN-D4": 22.2, "LC-ωPBE-D3(BJ)": 23.2}, "agreement": "The 4 methods agree in sign, and span 1.6, or 7% of ωB97M-V's value. They share the structures and the model of the water, whose errors aren't in that spread.", "in_another_continuum": {"ωB97M-V in C-PCM": 35.2}}], "free_energy's_parts_kJ_per_mol": {"ωB97M-V energy in a vacuum": -2354.8, "ωB97M-V SMD solvation": 2225.0, "B3LYP-D4 nuclear motion, with spin and symmetry": 5.9, "total with no outer waters": -123.9, "ωB97M-V change to the model with outer waters": 70.2, "total with 12 outer waters": -53.7}, "species": [{"species": "[Sc(H₂O)₇]³⁺", "spin": "singlet", "coordination_number": 7, "shape": "capped octahedral", "bonds_to_the_centre": [{"donor": "H₂O", "B3LYP-D4_lengths_Å": [2.16, 2.173, 2.178, 2.189, 2.195, 2.199, 2.212], "ωB97M-V_bond_orders": [0.38, 0.36, 0.37, 0.35, 0.35, 0.35, 0.33]}], "ωB97M-V_charges_e": {"Sc": 1.55, "H₂O, on average": 0.21}, "most_positive_proton": {"on": "O", "ωB97M-V_charge_e": 0.447, "B3LYP-D4_bond_length_Å": 0.972}, "ωB97M-V_levels_eV": {"highest filled": -12.753, "lowest empty": 0.235}, "ωB97M-V_dipole_D": 4.63, "ωB97M-V_SMD_solvation_energy_kJ_per_mol": -1905.3, "B3LYP-D4_zero_point_energy_kJ_per_mol": 456.4, "symmetry_number": 3, "searched": {"relaxations by the learned potential": 264, "constitutions ranked by DFT": 11, "forms that DFT began to relax": 6}, "other_forms": [{"form": "[Sc(H₂O)₈]³⁺", "spin": "singlet", "shape": "square antiprismatic", "donors": {"H₂O": 8}, "free_energy_above_it_with_no_outer_waters_kJ_per_mol": {"ωB97M-V": 6.5, "PBE0-D3(BJ)": 12.3, "r²SCAN-D4": 4.6, "LC-ωPBE-D3(BJ)": 13.4}}, {"form": "[Sc(H₂O)₆]³⁺", "spin": "singlet", "shape": "octahedral", "donors": {"H₂O": 6}, "free_energy_above_it_with_no_outer_waters_kJ_per_mol": {"ωB97M-V": -2.6, "PBE0-D3(BJ)": -6.2, "r²SCAN-D4": 3.5, "LC-ωPBE-D3(BJ)": -10.1}}], "forms_compared_with_outer_waters": {"about": "Each is from its own search, and as DFT left it. Their free energies are by ωB97M-V and the learned potential's vibrations, and are unsure by about 10 kJ/mol. ", "forms": [{"form": "[Sc(H₂O)₇]³⁺", "spin": "singlet", "shape": "capped trigonal prismatic", "donors": {"H₂O": 7}, "free_energy_kJ_per_mol": 0}, {"form": "[Sc(H₂O)₈]³⁺", "spin": "singlet", "shape": "square antiprismatic", "donors": {"H₂O": 8}, "free_energy_kJ_per_mol": 9}]}, "its_clusters_with_outer_waters": [{"hydrogen_bonds_given_to_the_outer_waters": 12, "hydrogen_bonds_taken_from_them": 1, "ωB97M-V_charge_on_them_e": 0.93, "B3LYP-D4_bonds_to_the_centre_Å": {"H₂O": [2.141, 2.158, 2.164, 2.188, 2.199, 2.228, 2.256]}, "ωB97M-V_chemical_potential_less_that_with_no_outer_waters_kJ_per_mol": -60.4}, {"hydrogen_bonds_given_to_the_outer_waters": 13, "hydrogen_bonds_taken_from_them": 3, "ωB97M-V_charge_on_them_e": 0.87, "B3LYP-D4_bonds_to_the_centre_Å": {"H₂O": [2.143, 2.181, 2.2, 2.211, 2.22, 2.227, 2.238]}, "ωB97M-V_chemical_potential_less_that_with_no_outer_waters_kJ_per_mol": -45.9}]}, {"species": "C₂H₆O₇P₂²⁻", "spin": "singlet", "the_ligands'_movable_protons_are_on": {"phosphoryl O": 2, "alcohol O": 1}, "most_positive_proton": {"on": "O", "ωB97M-V_charge_e": 0.421, "B3LYP-D4_bond_length_Å": 0.972}, "ωB97M-V_most_negative_donor's_charge_e": -1.14, "ωB97M-V_levels_eV": {"highest filled": -9.209, "lowest empty": 0.97}, "ωB97M-V_dipole_D": 12.96, "ωB97M-V_SMD_solvation_energy_kJ_per_mol": -886.7, "B3LYP-D4_zero_point_energy_kJ_per_mol": 276.3, "symmetry_number": 1, "searched": {"relaxations by the learned potential": 528, "constitutions ranked by DFT": 3, "forms that DFT began to relax": 5}, "other_forms": [{"form": "C₂H₆O₇P₂²⁻", "spin": "singlet", "the_ligands'_movable_protons_are_on": {"phosphoryl O": 2, "alcohol O": 1}, "conformation": "closed by a hydrogen bond from an acidic OH to another of its oxygens", "free_energy_above_it_with_no_outer_waters_kJ_per_mol": {"ωB97M-V": -16.5, "PBE0-D3(BJ)": -21.4, "r²SCAN-D4": -20.1, "LC-ωPBE-D3(BJ)": -18.7}}], "forms_compared_with_outer_waters": {"about": "Each is from its own search, and as DFT left it. Their free energies are by ωB97M-V and the learned potential's vibrations, and are unsure by about 10 kJ/mol. ", "forms": [{"form": "C₂H₆O₇P₂²⁻", "spin": "singlet", "the_ligands'_movable_protons_are_on": {"phosphoryl O": 2, "alcohol O": 1}, "free_energy_kJ_per_mol": 0}, {"form": "C₂H₆O₇P₂²⁻", "spin": "singlet", "the_ligands'_movable_protons_are_on": {"phosphoryl O": 2, "alcohol O": 1}, "conformation": "closed by a hydrogen bond from an acidic OH to another of its oxygens", "free_energy_kJ_per_mol": 5}]}, "its_clusters_with_outer_waters": [{"hydrogen_bonds_given_to_the_outer_waters": 3, "hydrogen_bonds_taken_from_them": 12, "ωB97M-V_charge_on_them_e": -0.51, "ωB97M-V_chemical_potential_less_that_with_no_outer_waters_kJ_per_mol": -48.8}, {"hydrogen_bonds_given_to_the_outer_waters": 3, "hydrogen_bonds_taken_from_them": 10, "ωB97M-V_charge_on_them_e": -0.44, "ωB97M-V_chemical_potential_less_that_with_no_outer_waters_kJ_per_mol": -50.6}, {"hydrogen_bonds_given_to_the_outer_waters": 2, "hydrogen_bonds_taken_from_them": 11, "ωB97M-V_charge_on_them_e": -0.51, "ωB97M-V_chemical_potential_less_that_with_no_outer_waters_kJ_per_mol": -40.6}]}, {"species": "[Sc(C₂H₆O₇P₂)(H₂O)₅]⁺", "spin": "singlet", "coordination_number": 7, "shape": "capped trigonal prismatic", "opposite_each_other": ["H₂O and H₂O", "H₂O and phosphoryl O of C₂H₆O₇P₂", "H₂O and phosphoryl O of C₂H₆O₇P₂"], "bonds_to_the_centre": [{"donor": "phosphoryl O of C₂H₆O₇P₂", "B3LYP-D4_lengths_Å": [2.039, 2.113], "ωB97M-V_bond_orders": [0.55, 0.46]}, {"donor": "H₂O", "B3LYP-D4_lengths_Å": [2.203, 2.234, 2.238, 2.239, 2.275], "ωB97M-V_bond_orders": [0.33, 0.32, 0.32, 0.33, 0.3]}], "ωB97M-V_charges_e": {"Sc": 1.42, "C₂H₆O₇P₂": -1.22, "H₂O, on average": 0.16}, "the_ligands'_movable_protons_are_on": {"phosphoryl O": 2, "alcohol O": 1}, "most_positive_proton": {"on": "O", "ωB97M-V_charge_e": 0.441, "B3LYP-D4_bond_length_Å": 0.974}, "ωB97M-V_levels_eV": {"highest filled": -10.078, "lowest empty": 0.398}, "ωB97M-V_dipole_D": 27.97, "ωB97M-V_SMD_solvation_energy_kJ_per_mol": -505.5, "B3LYP-D4_zero_point_energy_kJ_per_mol": 614.1, "symmetry_number": 1, "searched": {"relaxations by the learned potential": 308, "constitutions ranked by DFT": 32, "forms that DFT began to relax": 9}, "other_forms": [{"form": "[Sc(C₂H₆O₇P₂)(H₂O)₆]⁺", "spin": "singlet", "shape": "square antiprismatic", "donors": {"phosphoryl O of C₂H₆O₇P₂": 2, "H₂O": 6}, "the_ligands'_movable_protons_are_on": {"phosphoryl O": 2, "alcohol O": 1}, "free_energy_above_it_with_no_outer_waters_kJ_per_mol": {"ωB97M-V": 5.0, "PBE0-D3(BJ)": 11.5, "r²SCAN-D4": 4.7, "LC-ωPBE-D3(BJ)": 11.4}}, {"form": "[Sc(C₂H₆O₇P₂)(H₂O)₄]⁺", "spin": "singlet", "shape": "octahedral", "donors": {"phosphoryl O of C₂H₆O₇P₂": 2, "H₂O": 4}, "the_ligands'_movable_protons_are_on": {"phosphoryl O": 2, "alcohol O": 1}, "free_energy_above_it_with_no_outer_waters_kJ_per_mol": {"ωB97M-V": -2.5, "PBE0-D3(BJ)": -8.3, "r²SCAN-D4": -1.2, "LC-ωPBE-D3(BJ)": -8.3}}], "B3LYP-D4_harmonic_wavenumbers_cm⁻¹": "47 68 84 89 107 117 139 149 164 166 180 185 187 200 205 214 217 221 240 242 243 249 250 257 270 273 286 302 308 318 323 326 334 339 359 363 373 382 396 405 427 450 466 508 521 533 537 556 579 592 624 645 673 781 818 858 870 920 937 960 1012 1049 1084 1112 1115 1137 1170 1223 1308 1386 1435 1444 1570 1572 1592 1608 1680 3042 3128 3148 3379 3409 3441 3738 3746 3746 3748 3750 3791 3795 3826 3828 3830", "B3LYP-D4_atoms_Å": "Sc 0.000 0.000 0.000; O -0.442 0.635 -1.886; P -1.380 0.424 -3.082; O -0.695 -0.614 -4.086; O -1.777 1.646 -3.825; C -2.835 -0.516 -2.410; C -3.783 -0.951 -3.526; O -3.481 0.390 -1.501; P -2.150 -1.961 -1.473; O -1.560 -1.413 -0.181; O -1.184 -2.701 -2.357; O -3.363 -2.936 -1.128; H -4.086 -0.081 -4.126; H -4.682 -1.410 -3.088; H -3.306 -1.688 -4.186; O 0.516 -1.245 1.742; O 0.610 1.545 1.502; O -1.796 1.248 0.472; O 1.063 -1.700 -1.077; O 2.099 0.632 -0.431; H -0.628 -1.511 -3.677; H -4.355 0.041 -1.257; H -3.965 -2.625 -0.428; H 0.580 -0.874 2.637; H 0.150 -2.140 1.833; H -0.012 1.875 2.170; H 1.466 1.455 1.952; H -2.158 1.198 1.371; H -2.530 0.985 -0.137; H 0.422 -2.242 -1.596; H 1.552 -2.322 -0.516; H 2.330 1.575 -0.444; H 2.496 0.239 -1.224", "forms_compared_with_outer_waters": {"about": "Each is from its own search, and as DFT left it. Their free energies are by ωB97M-V and the learned potential's vibrations, and are unsure by about 10 kJ/mol. ", "forms": [{"form": "[Sc(C₂H₆O₇P₂)(H₂O)₅]⁺", "spin": "singlet", "shape": "capped octahedral", "donors": {"phosphoryl O of C₂H₆O₇P₂": 2, "H₂O": 5}, "the_ligands'_movable_protons_are_on": {"phosphoryl O": 2, "alcohol O": 1}, "free_energy_kJ_per_mol": 0}, {"form": "[Sc(C₂H₆O₇P₂)(H₂O)₅]⁺", "spin": "singlet", "shape": "pentagonal bipyramidal", "donors": {"phosphoryl O of C₂H₆O₇P₂": 2, "H₂O": 5}, "the_ligands'_movable_protons_are_on": {"phosphoryl O": 2, "alcohol O": 1}, "free_energy_kJ_per_mol": 17}]}, "its_clusters_with_outer_waters": [{"hydrogen_bonds_given_to_the_outer_waters": 9, "hydrogen_bonds_taken_from_them": 7, "ωB97M-V_charge_on_them_e": 0.32, "B3LYP-D4_bonds_to_the_centre_Å": {"phosphoryl O of C₂H₆O₇P₂": [2.085, 2.146], "H₂O": [2.157, 2.168, 2.232, 2.258, 2.297]}, "ωB97M-V_chemical_potential_less_that_with_no_outer_waters_kJ_per_mol": -47.6}], "the_first_cluster's_B3LYP-D4_atoms_Å": "Sc 0.000 0.000 0.000; O -0.184 0.187 -2.069; P -1.131 0.059 -3.253; O -0.663 -1.166 -4.163; O -1.259 1.277 -4.110; C -2.772 -0.486 -2.577; C -3.716 -0.965 -3.681; O -3.316 0.654 -1.894; P -2.390 -1.831 -1.365; O -1.801 -1.160 -0.126; O -1.488 -2.838 -2.030; O -3.766 -2.517 -0.972; H -3.821 -0.188 -4.451; H -4.707 -1.170 -3.251; H -3.345 -1.884 -4.154; O -0.055 -0.929 1.946; O 0.601 1.564 1.513; O -1.487 1.654 -0.179; O 0.813 -2.036 -0.684; O 2.105 0.402 -0.324; H -0.700 -2.010 -3.657; H -4.127 0.390 -1.403; H -4.442 -1.854 -0.624; H 0.459 -0.578 2.687; H -0.431 -1.816 2.212; H -0.155 1.947 2.001; H 1.148 2.301 1.150; H -1.818 1.977 0.695; H -2.270 1.362 -0.710; H 0.127 -2.432 -1.270; H 0.981 -2.748 -0.018; H 2.403 1.344 -0.259; H 2.547 -0.031 -1.096; O -3.409 -0.255 1.931; H -2.789 -0.641 1.268; H -3.492 -0.925 2.627; O 2.420 3.031 0.140; H 2.186 3.567 -0.668; H 3.209 3.439 0.528; O -3.104 -4.494 1.122; H -2.442 -4.029 1.680; H -3.447 -3.812 0.517; O 0.868 -4.291 0.851; H 0.232 -4.767 0.248; H 1.618 -4.887 0.995; O 2.904 -1.217 -2.336; H 2.231 -1.758 -1.867; H 3.743 -1.684 -2.207; O -5.189 -0.467 -0.141; H -6.149 -0.427 -0.011; H -4.764 -0.305 0.736; O -0.871 3.466 -2.312; H -0.981 2.797 -3.021; H -1.036 2.956 -1.493; O -0.981 -3.330 2.547; H -0.911 -3.571 3.483; H -0.247 -3.809 2.082; O -2.019 2.072 2.430; H -2.580 1.258 2.433; H -2.564 2.783 2.798; O -1.102 -5.262 -0.710; H -1.213 -4.465 -1.276; H -1.833 -5.164 -0.057; O 1.668 4.365 -2.063; H 0.745 4.027 -2.217; H 2.177 4.077 -2.836; O -3.599 2.675 -4.655; H -4.162 2.524 -3.882; H -2.787 2.156 -4.459"}], "run_times": ["a search by a learned potential (OrbMol-v2, with a cheap continuum), with single points by B3LYP-D4 in C-PCM water in PySCF, 2 runs (3 to 28 atoms): 18 to 490 s each on 8 vCPUs (AMD EPYC).", "relaxation of the likeliest forms by B3LYP-D4 in C-PCM water, in PySCF, 3 runs (17 to 28 atoms): 205 to 614 s each on 8 vCPUs (AMD EPYC).", "a search by a learned potential (OrbMol-v2, with a cheap continuum), with single points and forces by B3LYP-D4 in C-PCM water in PySCF (28 atoms): 324 s on 8 vCPUs (AMD EPYC).", "relaxation of the likeliest forms by B3LYP-D4 in C-PCM water, in PySCF (3 atoms): 17 s on 4 vCPUs (AMD EPYC).", "vibrations by B3LYP-D4 in C-PCM water, in PySCF (3 atoms): 5 s on 4 vCPUs (AMD EPYC).", "def2-TZVPD single points in PySCF, in four functionals in SMD water, and in ωB97M-V also in C-PCM and a vacuum, 10 runs (3 to 25 atoms): 11 to 797 s each on 4 vCPUs (AMD EPYC, Intel Xeon).", "vibrations by B3LYP-D4 in C-PCM water, in PySCF, 5 runs (17 to 25 atoms): 213 to 595 s each on 16 vCPUs (AMD EPYC).", "a search of outer waters by a learned potential (OrbMol-v2, with a cheap continuum), 12 runs (53 to 72 atoms): 618 to 1,884 s each on 32 vCPUs (AMD EPYC, Intel Xeon).", "relaxation with outer waters by B3LYP-D4 in C-PCM water, in PySCF, 10 runs (53 to 61 atoms): 677 to 1,436 s each on 16 vCPUs (AMD EPYC, Intel Xeon).", "def2-TZVPD single points in PySCF, in three functionals in SMD water, 10 runs (53 to 61 atoms): 619 to 1,239 s each on 32 vCPUs (AMD EPYC, Intel Xeon).", "vibrations with outer waters by B3LYP-D4 in C-PCM water, in PySCF, 15 runs (53 to 69 atoms): 1,894 to 4,282 s each on 32 vCPUs (AMD EPYC, Intel Xeon).", "a search by a learned potential (OrbMol-v2, with a cheap continuum), with single points by B3LYP-D4 in C-PCM water in PySCF (17 atoms): 123 s on 16 vCPUs (AMD EPYC).", "a search by a learned potential (OrbMol-v2, with a cheap continuum), with single points and forces by B3LYP-D4 in C-PCM water in PySCF, 2 runs (17 to 39 atoms): 117 to 1,559 s each on 16 vCPUs (AMD EPYC, Intel Xeon).", "relaxation of the likeliest forms by B3LYP-D4 in C-PCM water, in PySCF (36 atoms): 1,605 s on 16 vCPUs (AMD EPYC).", "def2-TZVPD single points in PySCF, in four functionals in SMD water, and in ωB97M-V also in C-PCM and a vacuum, 3 runs (30 to 33 atoms): 1,243 to 1,685 s each on 8 vCPUs (AMD EPYC, Intel Xeon).", "def2-TZVPD single points in PySCF, in four functionals in SMD water, and in ωB97M-V also in C-PCM and a vacuum (36 atoms): 816 s on 16 vCPUs (AMD EPYC).", "vibrations by B3LYP-D4 in C-PCM water, in PySCF, 4 runs (30 to 36 atoms): 1,399 to 1,798 s each on 32 vCPUs (AMD EPYC, Intel Xeon).", "relaxation with outer waters by B3LYP-D4 in C-PCM water, in PySCF, 2 runs (69 to 72 atoms): 1,603 to 1,657 s each on 32 vCPUs (AMD EPYC).", "def2-TZVPD single points in PySCF, in three functionals in SMD water, 2 runs (69 to 72 atoms): 915 to 1,275 s each on 60 vCPUs (AMD EPYC)."]}